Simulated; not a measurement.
{"formula": "Sr3Ir4Sn13", "space_group": "Pm-3n", "property": "vacancy", "of": {"defect": "Sr vacancy", "charge": 0}, "method": {"name": "r²SCAN supercell, relaxed in a fixed cell", "program": "dft", "known_error": "In 25 pure metals the vacancy's energy was 0.3 eV from the measured one on average and up to 1.1 eV off; no alloy or metallic compound was checked, and of magnetic compounds only two oxides, whose O vacancies were 0.3 and 0.9 eV too high."}, "notes": ["It is in a supercell of 80 atoms that repeats every 14.0 Å.", "In the compound the chemical potential of Sr is at most its element's, and wherever it is lower, the vacancy costs less by as much.", "The values leave out spin–orbit coupling."], "caution": "Some of these results are doubtful; see the notes after them.", "values": {"formation_energy_with_its_atom_put_in_its_element_eV": 3.02, "the_same_with_no_atom_moved_eV": 3.41, "element_as": "fcc Sr (space group Fm-3m, ferromagnetic in r²SCAN, unlike the real metal; the moments lower that metal by about 8 meV per Sr atom)", "change_of_net_moment_muB": 0.0}, "structure": {"cell": {"a": 9.872}, "sites": [["Sr", "6c", 0.25, 0, 0.5], ["Ir", "8e", 0.25, 0.25, 0.25], ["Sn", "2a", 0, 0, 0], ["Sn", "24k", 0, 0.1524, 0.2989]], "relaxed_in": "r²SCAN", "starting_structure": "a calculated one from the Materials Project"}, "ground_state": {"method": "r²SCAN", "program": "dft", "energy_above_hull_meV_per_atom": 0, "magnetic_order": "none"}, "notes_on_the_results": {"notes": ["Another defect let the crystal relax to a form that is 3 meV per atom lower, so the crystal may be unstable, though in a metal so small a gain may come from the sampling of k-points.", "The energy with no atom moved is rough, since it adds the gain by relaxing as found on the relaxation's coarser k-points.", "Relaxing moves the nearest atoms: 12 Sn by 0.13 Å inwards; 4 Ir by 0.05 Å outwards.", "The final run's finer k-points raised the vacancy's energy by 0.17 eV, which is included. The vacancy is set against the supercell relaxed without it, which lies 0.15 eV under the undistorted crystal. A learned potential (PET-OMat) gave DFT its first guess, and found no other low minimum by pushing the atoms around this vacancy."]}, "run_times": {"this_property": ["The learned potential PET-OMat, relaxations of a supercell with a vacancy (79 atoms, 1 defect position): 50 s on 16 vCPUs (AMD EPYC).", "r²SCAN relaxation in a fixed cell, 2 runs (2×2×2 k-mesh): 38 s (80 atoms, 6 steps) and 62 s (79 atoms, 8 steps) on 16 vCPUs (Intel Xeon).", "r²SCAN single point, 6 runs: from 47 s (79 atoms, 2×2×2 k-mesh) to 7.6 min (79 atoms, 5×5×5 k-mesh) on 16 vCPUs (Intel Xeon), summing to 14 min.", "r²SCAN single point (40 atoms, 16 k-points): 33 s on 4 vCPUs (Intel Xeon).", "Together these used 4.5 vCPU-hours.", "Its runs, timed or not, include those on the perfect crystal, but not any shared ones behind its element's energy."]}}